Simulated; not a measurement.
{"formula": "Fe4Sb3", "space_group": "C2/m", "property": "Bader charges", "method": {"name": "r²SCAN, with Bader's analysis of the density", "program": "our DFT code", "known_error": "In our tests on over 100 crystals, our DFT code's and VASP's mean charges of an element differed by 0.01 e in the median, and by about 0.3 e at most, in perchlorates, where our DFT code's match a calculation with all the electrons."}, "notes": ["Sites are numbered by element in the order of the structure's list, and are given only where an element's atoms differ by 0.05 e or more.", "A Bader charge is not an oxidation state: in a salt it's usually smaller, and in an alloy it also counts how the atoms share the space.", "Our own script averages the atoms' charges, and gives any maximum of the density on a bond between two like atoms of a non-metal or metalloid to those atoms.", "Electrons between the atoms, as in an electride, count as an atom's unless the density has a maximum there.", "The values leave out spin–orbit coupling.", "The remaining notes are on the crystal's structure and ground state.", "r²SCAN puts the magnetic metals Cr, Fe and Co too low in energy beside many of their compounds, so one that has been made can seem unstable, most of all where that element is among its competing phases.", "r²SCAN can give a metal moments that are too large, or that the real one lacks, and can choose the wrong order."], "caution": "The crystal's structure or ground state is in some doubt; see the notes after the results.", "structure": {"cell": {"a": 12.695, "b": 4.01, "c": 10.292, "beta": 108.14}, "sites": [["Fe", "2a", 0, 0, 0], ["Fe", "2c", 0, 0, 0.5], ["Fe", "4i", 0.2071, 0, 0.1564], ["Fe", "4i", 0.396, 0, 0.5396], ["Fe", "4i", 0.4125, 0, 0.3127], ["Sb", "4i", 0.0441, 0, 0.2646], ["Sb", "4i", 0.2223, 0, 0.6516], ["Sb", "4i", 0.3639, 0, 0.031]], "relaxed_in": "r²SCAN", "starting_structure": "a guess, made by putting other elements into a known structure and scaling its cell"}, "values": {"mean_charges_e": {"Fe": 0.2, "Sb": -0.27}, "charges_of_unlike_sites_e": {"Fe1": 0.23, "Fe2": 0.16, "Fe3": 0.24, "Fe4": 0.23, "Fe5": 0.16, "Sb1": -0.26, "Sb2": -0.34, "Sb3": -0.22}, "mean_basin_volumes_Å3": {"Fe": 12.7, "Sb": 24.6}}, "ground_state": {"method": "r²SCAN", "program": "our DFT code", "energy_above_hull_meV_per_atom": 102, "magnetic_order": "ferromagnetic"}, "notes_on_the_results": {"notes": ["The remaining notes are on the crystal's structure and ground state.", "The crystal's relaxation moved far from the starting structure."]}, "run_times": {"this_property": ["Our DFT code, r²SCAN single point with Bader charges (14 atoms, 400 k-points, spin-polarised): 3.1 min on 16 vCPUs (Intel Xeon)."]}}